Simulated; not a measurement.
{"material": "ZrMo₂ on SiGe(110)", "family": "metallic compounds on silicon and germanium", "design": {"semiconductor": "SiGe", "face": "(110)", "contact": "ZrMo2"}, "name": "ZrMo₂ on SiGe(110)", "semiconductor": "SiGe", "semiconductor_face": "(110)", "contact": "ZrMo2", "contact_structure": "relaxed from COD 1522745", "contact_space_group": "Fd-3m", "spin": "none, so any magnetic order is left out", "terminating_element": null, "segregated_element": null, "method": "Periodic cells of alternating semiconductor and contact, each with two interfaces and its own orientation of the contact, which takes the strain. The learned potential PET-MAD chose each cell's endings and arrangement. Our DFT code then relaxed all but the semiconductor's middle in r²SCAN (PAW, 480 eV). A barrier joins r²SCAN's Fermi level to the bulk's HSE06 band edges through the electrostatic potential in that middle, with spin–orbit coupling in the valence edge. It and the interface energy are means of the cell's two interfaces. The interface energy is against the bulk semiconductor and the strained contact, whose strain energy is the learned potential's, at the chemical potentials given, and against the pure element for any added atoms. A relaxation has settled once its forces are under 0.12 eV/Å and the next step promises under 0.03 eV, or once they are under 0.35 eV/Å and two steps have gained under 0.03 eV.", "check_against_measurements": {"summary": "This method failed its comparison with measurements on such contacts. Against published barriers of 12 compound contacts on Si and Ge, half of them sputtered nitrides and most with one reading, it was 0.30 eV off (root mean square). The difference between two contacts was 0.36 eV off, which is worse than the 0.26 eV of predicting none, and had the right sign in only 7 of 18 pairs that differ by 0.2 eV or more. Three of the nitrides, including the worst miss, had an amorphous layer at the interface, which the calculation lacks, but it fails without them too. SiGe and interface energies are unchecked. So these values are this method's, and aren't known to be a real contact's.", "properties": {}}, "notes": ["every interface is clean and at 0 K; the search lets the outer 3 to 4 Å of each crystal mix, which for a reactive metal can take up most or all of the contact, as that may be only 11 Å thick", "the search is short and can miss the lowest arrangement, and the barriers have no image lowering or band bending", "the k-mesh is shifted to leave out the zone's centre, so states at a band's very edge aren't sampled; a negative barrier means that the Fermi level lies in the band, and its size is rough", "VASP supplied the band edges' small steps from the k-mesh to the true extrema, and the spin–orbit shift", "SiGe is an ordered crystal, which stands for the alloy with equal parts"], "caution": "Some of these results are doubtful; see the notes after them.", "electron_barrier_eV": 0.55, "hole_barrier_eV": 0.49, "hse06_band_gap_eV": 1.03, "interface_energy_J_per_m2": 0.08, "values_are": "means over the cells", "cells_without_a_result": 0, "barrier_standard_error_eV": 0.08, "barrier_standard_error_is": "from the 0.14 eV by which such a contact's cells usually scatter", "chemical_potentials_against_the_elements_eV": {"Si": 0.01, "Ge": 0.01, "Zr": -0.21, "Mo": -0.1}, "cells": [{"contact_face": "(100)", "contact_strains_percent": [3.3, -2.6], "area_angstrom2": 87.0, "formula": "Ge52Mo35Si51Zr24", "electron_barrier_eV": 0.61, "hole_barrier_eV": 0.43, "interface_energy_J_per_m2": -0.04, "rough_electron_barriers_at_the_semiconductors_upper_and_lower_faces_from_the_field_in_its_middle_eV": [0.56, 0.66], "k_mesh": [4, 2, 1], "largest_force_eV_per_angstrom": 0.115, "relaxation_settled": true, "thickest_mixed_layer_angstrom": 2.7, "contact_atoms": 59, "contact_atoms_over_3.6_angstrom_from_the_semiconductors": 30, "structure_from_the_learned_potential": {"lattice_angstrom": [[-7.841, 0.0, 0.0], [-3.921, -11.089, 0.0], [1.936, 0.476, 37.242]], "species": ["Mo", "Mo", "Mo", "Mo", "Mo", "Mo", "Zr", "Zr", "Zr", "Si", "Mo", "Mo", "Mo", "Mo", "Mo", "Zr", "Zr", "Zr", "Ge", "Si", "Si", "Si", "Ge", "Ge", "Si", "Ge", "Zr", "Si", "Ge", "Ge", "Si", "Si", "Ge", "Ge", "Si", "Ge", "Ge", "Si", "Ge", "Si", "Si", "Ge", "Si", "Si", "Si", "Si", "Ge", "Ge", "Ge", "Ge", "Si", "Si", "Si", "Si", "Ge", "Ge", "Ge", "Ge", "Si", "Si", "Si", "Si", "Ge", "Ge", "Ge", "Ge", "Si", "Si", "Si", "Si", "Ge", "Ge", "Ge", "Ge", "Si", "Si", "Si", "Si", "Ge", "Ge", "Ge", "Ge", "Si", "Si", "Si", "Si", "Ge", "Ge", "Ge", "Ge", "Si", "Si", "Si", "Si", "Ge", "Ge", "Ge", "Ge", "Si", "Ge", "Ge", "Ge", "Ge", "Si", "Si", "Si", "Si", "Ge", "Si", "Si", "Ge", "Si", "Ge", "Ge", "Zr", "Zr", "Ge", "Ge", "Ge", "Si", "Si", "Ge", "Si", "Zr", "Zr", "Zr", "Mo", "Mo", "Mo", "Mo", "Mo", "Mo", "Zr", "Zr", "Zr", "Mo", "Mo", "Mo", "Mo", "Mo", "Mo", "Zr", "Zr", "Zr", "Mo", "Mo", "Mo", "Mo", "Mo", "Mo", "Zr", "Zr", "Zr", "Mo", "Mo", "Mo", "Mo", "Mo", "Mo", "Zr", "Zr", "Zr"], "cartesian_positions_angstrom": [[-3.594, -2.896, -15.58], [-9.473, -4.798, -15.576], [-7.506, -6.644, -15.545], [-5.55, -8.47, -15.51], [-5.551, -1.054, -15.547], [-11.442, -10.282, -15.488], [-6.578, -3.8, -14.72], [-6.502, -11.217, -14.584], [-2.654, -7.572, -14.553], [-7.536, -1.157, -13.832], [-1.574, -2.906, -13.834], [-3.63, -4.788, -13.665], [-7.558, -8.465, -13.567], [-5.514, -6.638, -13.636], [-9.541, -10.359, -13.558], [-4.639, -1.902, -12.68], [-8.474, -5.719, -12.679], [-4.523, -9.472, -12.372], [-5.787, -4.497, -12.237], [-1.755, -1.087, -12.088], [-7.363, -10.419, -12.016], [-3.596, -6.62, -11.909], [-9.592, -8.303, -11.865], [-2.654, -3.47, -11.588], [-6.63, -0.462, -11.527], [-6.413, -7.544, -11.331], [-7.696, -2.908, -11.309], [-4.532, -0.241, -10.163], [-4.769, -10.24, -9.568], [-10.084, -9.518, -9.749], [-7.629, -5.816, -9.873], [-3.769, -5.734, -9.688], [-5.731, -4.33, -9.652], [-1.801, -4.373, -9.495], [-5.716, -8.545, -7.905], [-3.986, -1.308, -7.986], [-7.973, -1.194, -8.021], [-5.968, -2.657, -7.912], [-7.69, -7.088, -7.835], [-2.006, -2.683, -7.828], [-9.738, -8.307, -7.73], [-3.89, -7.018, -7.701], [-7.819, -5.572, -5.931], [-3.942, -5.495, -5.869], [-3.905, -0.02, -5.918], [0.002, -0.035, -5.894], [-9.789, -9.75, -5.845], [-5.858, -9.732, -5.849], [-5.915, -4.098, -5.927], [-1.949, -4.138, -5.893], [-5.881, -2.772, -3.921], [-1.96, -2.772, -3.921], [-5.881, -8.317, -3.921], [-9.802, -8.317, -3.921], [-7.841, -6.931, -3.921], [-3.921, -6.931, -3.921], [-3.921, -1.386, -3.921], [-7.841, -1.386, -3.921], [-3.921, 0.0, -1.96], [0.0, 0.0, -1.96], [-3.921, -5.545, -1.96], [-7.841, -5.545, -1.96], [-5.881, -4.158, -1.96], [-1.96, -4.158, -1.96], [-5.881, -9.703, -1.96], [-9.802, -9.703, -1.96], [-5.881, -8.317, 0.0], [-9.802, -8.317, 0.0], [-1.96, -2.772, 0.0], [-5.881, -2.772, 0.0], [-3.921, -1.386, 0.0], [-7.841, -1.386, 0.0], [-3.921, -6.931, 0.0], [-7.841, -6.931, 0.0], [-3.921, -5.545, 1.96], [-7.841, -5.545, 1.96], [0.0, 0.0, 1.96], [-3.921, 0.0, 1.96], [-5.881, -9.703, 1.96], [-9.802, -9.703, 1.96], [-1.96, -4.158, 1.96], [-5.881, -4.158, 1.96], [-1.96, -2.772, 3.921], [-5.881, -2.772, 3.921], [-9.802, -8.317, 3.921], [-5.881, -8.317, 3.921], [-3.921, -6.931, 3.921], [-7.841, -6.931, 3.921], [-7.841, -1.386, 3.921], [-3.921, -1.386, 3.921], [-0.022, -0.013, 5.87], [-3.918, -0.023, 5.918], [-7.828, -5.524, 5.889], [-3.932, -5.524, 5.865], [-1.971, -4.156, 5.902], [-5.869, -4.134, 5.889], [-9.806, -9.726, 5.864], [-5.888, -9.702, 5.903], [-9.816, -8.234, 7.732], [-3.938, -6.905, 7.806], [-7.883, -1.502, 7.766], [-7.801, -6.953, 7.821], [-3.925, -1.353, 7.949], [-5.837, -8.333, 7.889], [-5.854, -2.777, 7.883], [-2.045, -2.855, 7.938], [-3.904, -11.279, 9.702], [-9.767, -9.512, 9.682], [-7.785, -10.836, 9.788], [-7.88, -5.582, 9.798], [-5.947, -4.161, 9.836], [-4.071, -5.69, 9.883], [-5.754, -9.593, 9.944], [-2.095, -4.303, 9.909], [-8.187, -2.863, 11.406], [-11.356, -9.881, 11.848], [-4.529, -7.151, 11.754], [-4.592, -0.07, 12.01], [-7.702, -6.204, 12.123], [-9.403, -7.963, 12.364], [-5.573, -3.96, 12.427], [-1.435, -0.545, 12.583], [-3.71, -2.454, 12.624], [-6.553, -8.955, 12.946], [-2.717, -5.126, 12.972], [-6.456, -1.5, 13.487], [-5.649, -6.088, 13.877], [-3.529, -7.938, 14.02], [-9.419, -9.76, 14.126], [-7.536, -4.286, 13.987], [-1.645, -2.521, 14.151], [-3.472, -0.589, 14.301], [-8.509, -7.017, 14.947], [-4.534, -10.681, 15.115], [-4.578, -3.405, 15.144], [-5.563, -7.932, 15.904], [-3.614, -6.146, 15.927], [-7.491, -9.766, 16.002], [-9.493, -4.337, 16.0], [-5.534, -0.553, 16.11], [-7.532, -2.449, 16.08], [-6.547, -5.231, 16.909], [-2.596, -1.516, 17.006], [-10.46, -8.84, 16.949], [-7.524, -7.962, 17.853], [-3.602, -4.316, 17.9], [-7.515, -0.546, 17.918], [-9.465, -6.126, 17.875], [-5.556, -2.443, 17.919], [-5.568, -9.79, 17.896], [-8.498, -3.372, 18.854], [-8.494, -10.71, 18.867], [-4.6, -7.054, 18.835], [-9.488, -7.943, 19.804], [-5.582, -4.304, 19.777], [-1.608, -0.573, 19.808], [-7.537, -6.15, 19.826], [-3.593, -2.425, 19.8], [-11.438, -9.775, 19.831], [-2.653, -5.222, 20.736], [-6.533, -1.476, 20.72], [-6.558, -8.91, 20.777]]}, "structure_relaxed_in_r2scan": {"lattice_angstrom": [[-7.841, 0.0, 0.0], [-3.921, -11.089, 0.0], [1.905, 0.509, 37.205]], "species": ["Mo", "Mo", "Mo", "Mo", "Mo", "Mo", "Zr", "Zr", "Zr", "Si", "Mo", "Mo", "Mo", "Mo", "Mo", "Zr", "Zr", "Zr", "Ge", "Si", "Si", "Si", "Ge", "Ge", "Si", "Ge", "Zr", "Si", "Ge", "Ge", "Si", "Si", "Ge", "Ge", "Si", "Ge", "Ge", "Si", "Ge", "Si", "Si", "Ge", "Si", "Si", "Si", "Si", "Ge", "Ge", "Ge", "Ge", "Si", "Si", "Si", "Si", "Ge", "Ge", "Ge", "Ge", "Si", "Si", "Si", "Si", "Ge", "Ge", "Ge", "Ge", "Si", "Si", "Si", "Si", "Ge", "Ge", "Ge", "Ge", "Si", "Si", "Si", "Si", "Ge", "Ge", "Ge", "Ge", "Si", "Si", "Si", "Si", "Ge", "Ge", "Ge", "Ge", "Si", "Si", "Si", "Si", "Ge", "Ge", "Ge", "Ge", "Si", "Ge", "Ge", "Ge", "Ge", "Si", "Si", "Si", "Si", "Ge", "Si", "Si", "Ge", "Si", "Ge", "Ge", "Zr", "Zr", "Ge", "Ge", "Ge", "Si", "Si", "Ge", "Si", "Zr", "Zr", "Zr", "Mo", "Mo", "Mo", "Mo", "Mo", "Mo", "Zr", "Zr", "Zr", "Mo", "Mo", "Mo", "Mo", "Mo", "Mo", "Zr", "Zr", "Zr", "Mo", "Mo", "Mo", "Mo", "Mo", "Mo", "Zr", "Zr", "Zr", "Mo", "Mo", "Mo", "Mo", "Mo", "Mo", "Zr", "Zr", "Zr"], "cartesian_positions_angstrom": [[-3.58, -2.911, -15.551], [-9.432, -4.82, -15.557], [-7.467, -6.658, -15.507], [-5.525, -8.485, -15.476], [-5.508, -1.062, -15.503], [-11.43, -10.285, -15.443], [-6.547, -3.847, -14.689], [-6.446, -11.247, -14.543], [-2.607, -7.564, -14.541], [-7.508, -1.266, -13.887], [-1.562, -2.965, -13.806], [-3.577, -4.758, -13.619], [-7.53, -8.503, -13.528], [-5.522, -6.629, -13.573], [-9.507, -10.38, -13.552], [-4.639, -1.884, -12.623], [-8.471, -5.699, -12.668], [-4.538, -9.408, -12.397], [-5.767, -4.467, -12.195], [-1.652, -1.122, -12.096], [-7.285, -10.454, -11.993], [-3.518, -6.606, -11.928], [-9.569, -8.293, -11.862], [-2.631, -3.369, -11.515], [-6.72, -0.479, -11.563], [-6.463, -7.536, -11.29], [-7.667, -2.95, -11.14], [-4.562, -0.288, -10.191], [-4.859, -10.148, -9.595], [-10.085, -9.523, -9.78], [-7.651, -5.762, -9.883], [-3.742, -5.799, -9.691], [-5.684, -4.398, -9.594], [-1.836, -4.365, -9.446], [-5.757, -8.509, -7.898], [-3.997, -1.293, -7.994], [-7.974, -1.162, -8.071], [-5.956, -2.673, -7.929], [-7.733, -7.05, -7.849], [-2.007, -2.666, -7.8], [-9.744, -8.338, -7.724], [-3.889, -7.039, -7.687], [-7.832, -5.568, -5.918], [-3.944, -5.495, -5.872], [-3.917, -0.022, -5.911], [-0.006, -0.038, -5.907], [-9.797, -9.76, -5.832], [-5.874, -9.731, -5.855], [-5.926, -4.104, -5.929], [-1.956, -4.136, -5.88], [-5.881, -2.772, -3.921], [-1.96, -2.772, -3.921], [-5.881, -8.317, -3.921], [-9.802, -8.317, -3.921], [-7.841, -6.931, -3.921], [-3.921, -6.931, -3.921], [-3.921, -1.386, -3.921], [-7.841, -1.386, -3.921], [-3.921, 0.0, -1.96], [0.0, 0.0, -1.96], [-3.921, -5.545, -1.96], [-7.841, -5.545, -1.96], [-5.881, -4.158, -1.96], [-1.96, -4.158, -1.96], [-5.881, -9.703, -1.96], [-9.802, -9.703, -1.96], [-5.881, -8.317, 0.0], [-9.802, -8.317, 0.0], [-1.96, -2.772, 0.0], [-5.881, -2.772, 0.0], [-3.921, -1.386, 0.0], [-7.841, -1.386, 0.0], [-3.921, -6.931, 0.0], [-7.841, -6.931, 0.0], [-3.921, -5.545, 1.96], [-7.841, -5.545, 1.96], [0.0, 0.0, 1.96], [-3.921, 0.0, 1.96], [-5.881, -9.703, 1.96], [-9.802, -9.703, 1.96], [-1.96, -4.158, 1.96], [-5.881, -4.158, 1.96], [-1.96, -2.772, 3.921], [-5.881, -2.772, 3.921], [-9.802, -8.317, 3.921], [-5.881, -8.317, 3.921], [-3.921, -6.931, 3.921], [-7.841, -6.931, 3.921], [-7.841, -1.386, 3.921], [-3.921, -1.386, 3.921], [-0.018, 0.0, 5.854], [-3.917, -0.025, 5.916], [-7.823, -5.539, 5.904], [-3.929, -5.523, 5.851], [-1.964, -4.162, 5.893], [-5.869, -4.142, 5.886], [-9.799, -9.722, 5.859], [-5.894, -9.7, 5.905], [-9.826, -8.246, 7.736], [-3.944, -6.907, 7.779], [-7.855, -1.485, 7.74], [-7.8, -6.966, 7.85], [-3.922, -1.369, 7.938], [-5.831, -8.357, 7.907], [-5.855, -2.794, 7.886], [-2.014, -2.84, 7.914], [-3.856, -11.352, 9.732], [-9.794, -9.575, 9.65], [-7.776, -10.852, 9.766], [-7.876, -5.585, 9.833], [-5.919, -4.169, 9.872], [-4.027, -5.689, 9.843], [-5.715, -9.645, 9.957], [-2.083, -4.254, 9.917], [-8.149, -2.754, 11.328], [-11.355, -9.878, 11.864], [-4.413, -7.154, 11.745], [-4.61, -0.085, 11.993], [-7.738, -6.25, 12.156], [-9.43, -7.957, 12.42], [-5.562, -3.922, 12.409], [-1.431, -0.526, 12.637], [-3.767, -2.432, 12.657], [-6.488, -8.944, 12.998], [-2.672, -5.067, 12.99], [-6.48, -1.486, 13.533], [-5.631, -6.073, 13.856], [-3.556, -7.949, 14.06], [-9.419, -9.782, 14.156], [-7.556, -4.254, 13.954], [-1.643, -2.519, 14.147], [-3.496, -0.545, 14.279], [-8.5, -7.015, 14.978], [-4.538, -10.684, 15.154], [-4.61, -3.367, 15.154], [-5.541, -7.914, 15.914], [-3.63, -6.122, 15.931], [-7.481, -9.756, 16.021], [-9.528, -4.326, 15.996], [-5.541, -0.548, 16.116], [-7.57, -2.45, 16.078], [-6.56, -5.221, 16.869], [-2.61, -1.503, 16.991], [-10.456, -8.836, 16.94], [-7.519, -7.941, 17.886], [-3.626, -4.29, 17.891], [-7.527, -0.548, 17.935], [-9.478, -6.135, 17.873], [-5.569, -2.437, 17.925], [-5.56, -9.772, 17.911], [-8.506, -3.369, 18.84], [-8.505, -10.698, 18.875], [-4.595, -7.043, 18.831], [-9.49, -7.939, 19.813], [-5.563, -4.301, 19.768], [-1.636, -0.542, 19.805], [-7.526, -6.142, 19.797], [-3.613, -2.414, 19.804], [-11.438, -9.793, 19.822], [-2.642, -5.216, 20.766], [-6.537, -1.476, 20.713], [-6.554, -8.883, 20.8]]}}, {"contact_face": "(110)", "contact_strains_percent": [3.3, 3.3], "area_angstrom2": 43.5, "formula": "Ge28Mo21Si28Zr14", "electron_barrier_eV": 0.49, "hole_barrier_eV": 0.54, "interface_energy_J_per_m2": 0.11, "rough_electron_barriers_at_the_semiconductors_upper_and_lower_faces_from_the_field_in_its_middle_eV": [0.63, 0.36], "depth_of_the_deepest_atom_whose_bonding_differs_from_the_bulks_angstrom": 3.8, "k_mesh": [6, 4, 1], "largest_force_eV_per_angstrom": 0.099, "relaxation_settled": true, "thickest_mixed_layer_angstrom": 2.2, "contact_atoms": 35, "contact_atoms_over_3.6_angstrom_from_the_semiconductors": 19, "structure_from_the_learned_potential": {"lattice_angstrom": [[0.0, 5.545, 0.0], [-7.841, 0.0, 0.0], [-2.081, 2.055, 41.482]], "species": ["Mo", "Mo", "Mo", "Mo", "Zr", "Zr", "Mo", "Mo", "Si", "Ge", "Si", "Ge", "Zr", "Zr", "Si", "Si", "Ge", "Ge", "Si", "Ge", "Ge", "Si", "Si", "Si", "Ge", "Ge", "Si", "Si", "Ge", "Ge", "Si", "Si", "Ge", "Ge", "Si", "Si", "Ge", "Ge", "Si", "Si", "Ge", "Ge", "Si", "Si", "Ge", "Ge", "Si", "Si", "Ge", "Ge", "Ge", "Ge", "Si", "Si", "Si", "Ge", "Si", "Ge", "Ge", "Ge", "Si", "Si", "Zr", "Zr", "Ge", "Si", "Ge", "Mo", "Si", "Mo", "Zr", "Zr", "Mo", "Mo", "Mo", "Zr", "Mo", "Zr", "Mo", "Mo", "Mo", "Zr", "Mo", "Zr", "Mo", "Mo", "Mo", "Zr", "Mo", "Zr", "Mo"], "cartesian_positions_angstrom": [[-7.413, 2.565, -15.77], [-3.525, 5.336, -15.672], [-1.587, 1.147, -14.619], [-1.592, 3.948, -14.579], [-6.476, 5.342, -14.428], [-4.408, 2.577, -14.33], [-7.447, 2.52, -13.203], [-3.518, -0.11, -12.806], [-2.065, 2.458, -12.467], [-0.88, -0.209, -12.445], [-5.569, 1.247, -12.114], [-5.594, 3.973, -12.0], [-3.707, 2.577, -10.405], [-7.424, 2.547, -10.333], [-7.366, 5.299, -10.32], [-3.273, 5.361, -10.314], [-1.477, 0.84, -9.154], [-5.42, 0.742, -9.144], [-5.927, 2.749, -7.906], [-0.164, 4.281, -7.963], [-4.054, 4.249, -7.992], [-2.017, 2.756, -7.848], [-3.906, -0.014, -5.926], [0.02, -0.006, -5.906], [-5.868, 1.397, -5.89], [-1.949, 1.386, -5.863], [-1.96, 2.772, -3.921], [-5.881, 2.772, -3.921], [-3.921, 4.158, -3.921], [0.0, 4.158, -3.921], [0.0, 0.0, -1.96], [-3.921, 0.0, -1.96], [-1.96, 1.386, -1.96], [-5.881, 1.386, -1.96], [-5.881, 2.772, 0.0], [-1.96, 2.772, 0.0], [0.0, 4.158, 0.0], [-3.921, 4.158, 0.0], [-3.921, 0.0, 1.96], [0.0, 0.0, 1.96], [-5.881, 1.386, 1.96], [-1.96, 1.386, 1.96], [-1.96, 2.772, 3.921], [-5.881, 2.772, 3.921], [-3.921, 4.158, 3.921], [0.0, 4.158, 3.921], [0.004, 0.006, 5.87], [-3.932, -0.0, 5.884], [-1.966, 1.383, 5.878], [-5.879, 1.4, 5.917], [-7.83, 4.144, 7.808], [-3.941, 4.166, 7.853], [-1.976, 2.784, 7.826], [-5.878, 2.752, 7.934], [-7.821, 5.594, 9.714], [-1.99, 1.364, 9.763], [-3.961, 5.528, 9.835], [-5.876, 1.427, 9.984], [-7.847, 4.185, 11.571], [-3.97, 4.134, 11.798], [-2.019, 2.655, 11.786], [-5.767, 2.616, 12.186], [-2.277, 0.214, 13.326], [-0.164, 3.055, 13.84], [-7.483, 0.374, 14.254], [-4.612, 4.441, 14.549], [-2.876, 2.363, 14.673], [-5.504, 1.925, 14.85], [-1.507, 4.587, 15.646], [-3.642, 0.417, 16.441], [-6.59, 4.552, 16.563], [-0.784, 1.835, 16.64], [-3.725, 3.305, 16.825], [-5.608, 1.827, 17.809], [-1.699, 4.634, 18.059], [-4.648, 4.64, 19.213], [-7.534, 0.469, 19.168], [-2.699, 1.835, 19.223], [-7.537, 3.211, 19.204], [-1.677, 4.616, 20.582], [-5.614, 1.849, 20.487], [-0.667, 1.845, 21.829], [-3.666, 3.224, 21.808], [-6.589, 4.622, 21.832], [-3.66, 0.463, 21.808], [-5.605, 1.847, 23.126], [-1.662, 4.618, 23.136], [-4.628, 4.62, 24.396], [-7.532, 0.469, 24.501], [-2.654, 1.843, 24.382], [-7.529, 3.228, 24.503]]}, "structure_relaxed_in_r2scan": {"lattice_angstrom": [[0.0, 5.545, 0.0], [-7.841, 0.0, 0.0], [-2.093, 2.091, 41.446]], "species": ["Mo", "Mo", "Mo", "Mo", "Zr", "Zr", "Mo", "Mo", "Si", "Ge", "Si", "Ge", "Zr", "Zr", "Si", "Si", "Ge", "Ge", "Si", "Ge", "Ge", "Si", "Si", "Si", "Ge", "Ge", "Si", "Si", "Ge", "Ge", "Si", "Si", "Ge", "Ge", "Si", "Si", "Ge", "Ge", "Si", "Si", "Ge", "Ge", "Si", "Si", "Ge", "Ge", "Si", "Si", "Ge", "Ge", "Ge", "Ge", "Si", "Si", "Si", "Ge", "Si", "Ge", "Ge", "Ge", "Si", "Si", "Zr", "Zr", "Ge", "Si", "Ge", "Mo", "Si", "Mo", "Zr", "Zr", "Mo", "Mo", "Mo", "Zr", "Mo", "Zr", "Mo", "Mo", "Mo", "Zr", "Mo", "Zr", "Mo", "Mo", "Mo", "Zr", "Mo", "Zr", "Mo"], "cartesian_positions_angstrom": [[-7.391, 2.541, -15.752], [-3.566, 5.321, -15.649], [-1.62, 1.119, -14.551], [-1.647, 3.906, -14.645], [-6.55, 5.322, -14.435], [-4.412, 2.562, -14.322], [-7.443, 2.56, -13.25], [-3.585, -0.119, -12.844], [-2.086, 2.507, -12.462], [-0.94, -0.458, -12.485], [-5.627, 1.261, -12.107], [-5.623, 3.992, -12.015], [-3.74, 2.61, -10.4], [-7.415, 2.613, -10.341], [-7.443, 5.369, -10.433], [-3.409, 5.406, -10.358], [-1.551, 0.854, -9.21], [-5.489, 0.765, -9.151], [-5.898, 2.77, -7.875], [-0.132, 4.32, -8.006], [-3.984, 4.227, -7.965], [-1.962, 2.751, -7.852], [-3.903, -0.012, -5.912], [0.014, -0.007, -5.905], [-5.875, 1.388, -5.892], [-1.95, 1.394, -5.867], [-1.96, 2.772, -3.921], [-5.881, 2.772, -3.921], [-3.921, 4.158, -3.921], [0.0, 4.158, -3.921], [0.0, 0.0, -1.96], [-3.921, 0.0, -1.96], [-1.96, 1.386, -1.96], [-5.881, 1.386, -1.96], [-5.881, 2.772, 0.0], [-1.96, 2.772, 0.0], [0.0, 4.158, 0.0], [-3.921, 4.158, 0.0], [-3.921, 0.0, 1.96], [0.0, 0.0, 1.96], [-5.881, 1.386, 1.96], [-1.96, 1.386, 1.96], [-1.96, 2.772, 3.921], [-5.881, 2.772, 3.921], [-3.921, 4.158, 3.921], [0.0, 4.158, 3.921], [0.005, -0.002, 5.876], [-3.929, -0.002, 5.883], [-1.962, 1.382, 5.875], [-5.882, 1.394, 5.912], [-7.832, 4.142, 7.822], [-3.94, 4.16, 7.845], [-1.975, 2.78, 7.824], [-5.876, 2.749, 7.92], [-7.828, 5.592, 9.731], [-1.989, 1.376, 9.769], [-3.934, 5.512, 9.829], [-5.857, 1.411, 9.963], [-7.842, 4.173, 11.603], [-3.947, 4.124, 11.814], [-1.999, 2.611, 11.824], [-5.78, 2.625, 12.114], [-2.299, 0.202, 13.416], [-0.096, 3.017, 13.888], [-7.484, 0.326, 14.247], [-4.61, 4.384, 14.576], [-2.838, 2.463, 14.656], [-5.499, 1.844, 14.932], [-1.427, 4.57, 15.647], [-3.622, 0.465, 16.324], [-6.564, 4.573, 16.572], [-0.748, 1.825, 16.632], [-3.7, 3.326, 16.855], [-5.582, 1.845, 17.791], [-1.67, 4.659, 18.05], [-4.643, 4.675, 19.197], [-7.547, 0.487, 19.162], [-2.698, 1.861, 19.217], [-7.551, 3.235, 19.207], [-1.706, 4.634, 20.558], [-5.641, 1.878, 20.467], [-0.694, 1.86, 21.802], [-3.676, 3.24, 21.812], [-6.606, 4.64, 21.807], [-3.675, 0.493, 21.795], [-5.628, 1.867, 23.106], [-1.692, 4.635, 23.112], [-4.638, 4.634, 24.383], [-7.556, 0.496, 24.437], [-2.693, 1.863, 24.371], [-7.556, 3.246, 24.429]]}}, {"contact_face": "(100)", "contact_strains_percent": [3.3, -2.6], "area_angstrom2": 87.0, "formula": "Ge52Mo35Si52Zr24", "electron_barrier_eV": 0.54, "hole_barrier_eV": 0.5, "interface_energy_J_per_m2": 0.18, "rough_electron_barriers_at_the_semiconductors_upper_and_lower_faces_from_the_field_in_its_middle_eV": [0.61, 0.47], "depth_of_the_deepest_atom_whose_bonding_differs_from_the_bulks_angstrom": 6.0, "k_mesh": [6, 2, 1], "largest_force_eV_per_angstrom": 0.16, "relaxation_settled": true, "thickest_mixed_layer_angstrom": 2.4, "contact_atoms": 59, "contact_atoms_over_3.6_angstrom_from_the_semiconductors": 30, "structure_from_the_learned_potential": {"lattice_angstrom": [[0.0, 5.545, 0.0], [-15.682, 0.0, 0.0], [-0.428, 0.958, 37.085]], "species": ["Mo", "Mo", "Mo", "Mo", "Mo", "Mo", "Zr", "Zr", "Zr", "Si", "Mo", "Mo", "Mo", "Mo", "Mo", "Zr", "Zr", "Zr", "Ge", "Si", "Ge", "Si", "Ge", "Si", "Ge", "Zr", "Si", "Ge", "Si", "Ge", "Ge", "Ge", "Si", "Si", "Si", "Si", "Ge", "Si", "Si", "Ge", "Ge", "Ge", "Si", "Si", "Si", "Si", "Ge", "Ge", "Ge", "Ge", "Si", "Si", "Si", "Si", "Ge", "Ge", "Ge", "Ge", "Si", "Si", "Si", "Si", "Ge", "Ge", "Ge", "Ge", "Si", "Si", "Si", "Si", "Ge", "Ge", "Ge", "Ge", "Si", "Si", "Si", "Si", "Ge", "Ge", "Ge", "Ge", "Si", "Si", "Si", "Si", "Ge", "Ge", "Ge", "Ge", "Si", "Si", "Si", "Si", "Ge", "Ge", "Ge", "Ge", "Si", "Ge", "Si", "Ge", "Si", "Ge", "Si", "Si", "Ge", "Ge", "Ge", "Si", "Ge", "Si", "Ge", "Si", "Zr", "Zr", "Ge", "Si", "Ge", "Ge", "Ge", "Si", "Si", "Si", "Zr", "Zr", "Zr", "Mo", "Mo", "Mo", "Mo", "Mo", "Mo", "Zr", "Zr", "Zr", "Mo", "Mo", "Mo", "Mo", "Mo", "Mo", "Zr", "Zr", "Zr", "Mo", "Mo", "Mo", "Mo", "Mo", "Mo", "Zr", "Zr", "Zr", "Mo", "Mo", "Mo", "Mo", "Mo", "Mo", "Zr", "Zr", "Zr"], "cartesian_positions_angstrom": [[-14.291, 2.202, -15.584], [-9.046, 2.204, -15.6], [-3.815, 2.208, -15.586], [-9.06, 4.988, -15.571], [-3.807, 4.994, -15.578], [-14.272, 4.971, -15.529], [-11.668, 0.931, -14.618], [-6.401, 0.815, -14.667], [-1.225, 0.823, -14.644], [-12.944, 3.497, -13.776], [-7.713, 3.559, -13.73], [-15.513, 3.586, -13.706], [-5.112, 3.594, -13.682], [-2.502, 3.632, -13.636], [-10.382, 3.683, -13.611], [-14.307, 0.987, -12.724], [-9.023, 0.867, -12.741], [-3.772, 0.962, -12.536], [-11.725, 5.324, -12.155], [-1.13, 2.14, -12.096], [-6.466, 5.104, -12.109], [-6.444, 2.101, -12.084], [-1.013, 5.081, -12.034], [-9.014, 3.558, -11.509], [-3.828, 3.743, -11.367], [-11.661, 2.575, -11.398], [-7.896, 5.274, -10.004], [-13.735, 1.358, -9.854], [-0.085, 5.576, -9.837], [-1.952, 1.537, -9.804], [-9.742, 1.279, -9.782], [-5.965, 1.39, -9.772], [-3.915, 0.055, -9.763], [-11.793, 5.437, -9.752], [-13.754, 2.703, -7.874], [-9.738, 2.692, -7.837], [-15.661, 4.15, -7.893], [-5.857, 2.832, -7.857], [-1.988, 2.862, -7.834], [-7.846, 4.147, -7.862], [-3.922, 4.248, -7.778], [-11.744, 4.022, -7.82], [-11.763, -0.035, -5.905], [-7.83, -0.004, -5.899], [-3.924, 0.06, -5.835], [0.001, -0.011, -5.908], [-13.722, 1.365, -5.881], [-9.798, 1.351, -5.864], [-5.889, 1.422, -5.898], [-1.945, 1.411, -5.901], [-9.802, 2.772, -3.921], [-5.881, 2.772, -3.921], [-1.96, 2.772, -3.921], [-13.722, 2.772, -3.921], [-11.762, 4.158, -3.921], [-7.841, 4.158, -3.921], [-3.921, 4.158, -3.921], [0.0, 4.158, -3.921], [-7.841, 0.0, -1.96], [-3.921, 0.0, -1.96], [0.0, 0.0, -1.96], [-11.762, 0.0, -1.96], [-9.802, 1.386, -1.96], [-5.881, 1.386, -1.96], [-1.96, 1.386, -1.96], [-13.722, 1.386, -1.96], [-5.881, 2.772, 0.0], [-1.96, 2.772, 0.0], [-13.722, 2.772, 0.0], [-9.802, 2.772, 0.0], [-7.841, 4.158, 0.0], [-3.921, 4.158, 0.0], [0.0, 4.158, 0.0], [-11.762, 4.158, 0.0], [-3.921, 0.0, 1.96], [0.0, 0.0, 1.96], [-11.762, 0.0, 1.96], [-7.841, 0.0, 1.96], [-5.881, 1.386, 1.96], [-1.96, 1.386, 1.96], [-13.722, 1.386, 1.96], [-9.802, 1.386, 1.96], [-1.96, 2.772, 3.921], [-13.722, 2.772, 3.921], [-9.802, 2.772, 3.921], [-5.881, 2.772, 3.921], [-3.921, 4.158, 3.921], [0.0, 4.158, 3.921], [-11.762, 4.158, 3.921], [-7.841, 4.158, 3.921], [-0.006, 0.012, 5.898], [-11.908, -0.095, 6.088], [-7.847, -0.052, 5.93], [-3.872, -0.02, 5.883], [-1.933, 1.406, 5.895], [-13.709, 1.44, 5.836], [-9.838, 1.303, 5.923], [-5.867, 1.323, 5.858], [-13.264, 3.647, 7.16], [-3.745, 4.013, 7.748], [-5.738, 2.694, 7.804], [-7.675, 4.091, 7.918], [-1.705, 2.72, 7.917], [-15.514, 4.432, 8.054], [-14.732, 1.852, 8.202], [-9.487, 2.52, 8.002], [-12.464, 0.7, 8.626], [-11.671, 2.992, 8.814], [-5.581, 1.253, 9.695], [-3.698, 5.34, 9.688], [-1.761, 1.206, 9.862], [-7.331, 5.216, 10.052], [-9.284, 1.185, 10.035], [-12.243, 4.694, 10.413], [-14.766, 0.368, 10.422], [-9.645, 3.959, 10.964], [-14.683, 3.284, 11.128], [-4.232, 4.533, 11.803], [-5.692, 1.904, 12.088], [-2.763, 1.907, 12.107], [-10.905, 1.727, 12.252], [-8.139, 1.902, 12.258], [-13.293, 1.676, 12.411], [-0.376, 1.672, 12.464], [-6.909, 4.588, 12.843], [-1.473, 4.52, 12.907], [-12.169, 4.541, 13.083], [-9.457, 0.376, 13.903], [-4.234, 0.475, 13.81], [-14.674, 3.135, 14.018], [-9.503, 3.164, 13.921], [-4.214, 3.143, 13.878], [-14.67, 0.352, 14.037], [-6.869, 1.795, 14.809], [-1.622, 1.767, 14.877], [-12.095, 1.771, 14.992], [-2.937, 4.562, 15.765], [-5.548, 4.572, 15.75], [-8.15, 4.566, 15.793], [-10.776, 4.556, 15.877], [-0.342, 4.531, 15.863], [-13.398, 4.535, 15.936], [-14.713, 1.764, 16.856], [-9.471, 1.792, 16.79], [-4.259, 1.79, 16.738], [-12.09, 0.4, 17.788], [-6.862, 0.405, 17.663], [-1.661, 0.385, 17.695], [-12.092, 3.165, 17.786], [-6.865, 3.176, 17.657], [-1.652, 3.163, 17.699], [-14.727, 4.548, 18.709], [-9.47, 4.564, 18.673], [-4.261, 4.558, 18.62], [-10.772, 1.798, 19.655], [-5.554, 1.784, 19.59], [-0.378, 1.77, 19.617], [-13.432, 1.781, 19.685], [-8.147, 1.778, 19.604], [-2.965, 1.785, 19.609], [-12.111, 4.588, 20.643], [-6.841, 4.553, 20.537], [-1.663, 4.554, 20.569]]}, "structure_relaxed_in_r2scan": {"lattice_angstrom": [[0.0, 5.545, 0.0], [-15.682, 0.0, 0.0], [-0.349, 1.073, 37.034]], "species": ["Mo", "Mo", "Mo", "Mo", "Mo", "Mo", "Zr", "Zr", "Zr", "Si", "Mo", "Mo", "Mo", "Mo", "Mo", "Zr", "Zr", "Zr", "Ge", "Si", "Ge", "Si", "Ge", "Si", "Ge", "Zr", "Si", "Ge", "Si", "Ge", "Ge", "Ge", "Si", "Si", "Si", "Si", "Ge", "Si", "Si", "Ge", "Ge", "Ge", "Si", "Si", "Si", "Si", "Ge", "Ge", "Ge", "Ge", "Si", "Si", "Si", "Si", "Ge", "Ge", "Ge", "Ge", "Si", "Si", "Si", "Si", "Ge", "Ge", "Ge", "Ge", "Si", "Si", "Si", "Si", "Ge", "Ge", "Ge", "Ge", "Si", "Si", "Si", "Si", "Ge", "Ge", "Ge", "Ge", "Si", "Si", "Si", "Si", "Ge", "Ge", "Ge", "Ge", "Si", "Si", "Si", "Si", "Ge", "Ge", "Ge", "Ge", "Si", "Ge", "Si", "Ge", "Si", "Ge", "Si", "Si", "Ge", "Ge", "Ge", "Si", "Ge", "Si", "Ge", "Si", "Zr", "Zr", "Ge", "Si", "Ge", "Ge", "Ge", "Si", "Si", "Si", "Zr", "Zr", "Zr", "Mo", "Mo", "Mo", "Mo", "Mo", "Mo", "Zr", "Zr", "Zr", "Mo", "Mo", "Mo", "Mo", "Mo", "Mo", "Zr", "Zr", "Zr", "Mo", "Mo", "Mo", "Mo", "Mo", "Mo", "Zr", "Zr", "Zr", "Mo", "Mo", "Mo", "Mo", "Mo", "Mo", "Zr", "Zr", "Zr"], "cartesian_positions_angstrom": [[-14.338, 2.056, -15.583], [-9.098, 2.088, -15.569], [-3.865, 2.107, -15.542], [-9.105, 4.872, -15.535], [-3.851, 4.893, -15.541], [-14.312, 4.864, -15.532], [-11.716, 0.786, -14.609], [-6.453, 0.72, -14.618], [-1.281, 0.711, -14.606], [-12.958, 3.343, -13.848], [-7.788, 3.44, -13.67], [-15.557, 3.462, -13.72], [-5.126, 3.493, -13.628], [-2.532, 3.521, -13.597], [-10.417, 3.55, -13.636], [-14.358, 0.891, -12.744], [-9.095, 0.734, -12.724], [-3.832, 0.767, -12.56], [-11.764, 5.169, -12.094], [-1.152, 2.029, -12.049], [-6.53, 5.016, -12.063], [-6.466, 2.01, -12.061], [-0.997, 4.967, -11.996], [-9.117, 3.45, -11.439], [-3.853, 3.606, -11.292], [-11.751, 2.355, -11.487], [-7.921, 5.234, -9.996], [-13.826, 1.399, -9.879], [-0.103, 5.53, -9.788], [-1.97, 1.497, -9.785], [-9.646, 1.45, -9.806], [-5.944, 1.399, -9.764], [-3.928, 0.032, -9.765], [-11.773, 5.593, -9.734], [-13.747, 2.726, -7.885], [-9.725, 2.753, -7.8], [-15.673, 4.132, -7.852], [-5.856, 2.837, -7.837], [-1.993, 2.837, -7.809], [-7.829, 4.178, -7.818], [-3.918, 4.24, -7.781], [-11.738, 4.085, -7.849], [-11.762, -0.024, -5.896], [-7.819, 0.028, -5.876], [-3.921, 0.047, -5.835], [0.006, -0.0, -5.899], [-13.713, 1.379, -5.892], [-9.802, 1.363, -5.862], [-5.874, 1.426, -5.888], [-1.95, 1.401, -5.886], [-9.802, 2.772, -3.921], [-5.881, 2.772, -3.921], [-1.96, 2.772, -3.921], [-13.722, 2.772, -3.921], [-11.762, 4.158, -3.921], [-7.841, 4.158, -3.921], [-3.921, 4.158, -3.921], [0.0, 4.158, -3.921], [-7.841, 0.0, -1.96], [-3.921, 0.0, -1.96], [0.0, 0.0, -1.96], [-11.762, 0.0, -1.96], [-9.802, 1.386, -1.96], [-5.881, 1.386, -1.96], [-1.96, 1.386, -1.96], [-13.722, 1.386, -1.96], [-5.881, 2.772, 0.0], [-1.96, 2.772, 0.0], [-13.722, 2.772, 0.0], [-9.802, 2.772, 0.0], [-7.841, 4.158, 0.0], [-3.921, 4.158, 0.0], [0.0, 4.158, 0.0], [-11.762, 4.158, 0.0], [-3.921, 0.0, 1.96], [0.0, 0.0, 1.96], [-11.762, 0.0, 1.96], [-7.841, 0.0, 1.96], [-5.881, 1.386, 1.96], [-1.96, 1.386, 1.96], [-13.722, 1.386, 1.96], [-9.802, 1.386, 1.96], [-1.96, 2.772, 3.921], [-13.722, 2.772, 3.921], [-9.802, 2.772, 3.921], [-5.881, 2.772, 3.921], [-3.921, 4.158, 3.921], [0.0, 4.158, 3.921], [-11.762, 4.158, 3.921], [-7.841, 4.158, 3.921], [-0.053, -0.041, 5.876], [-11.934, -0.034, 6.038], [-7.845, -0.042, 5.925], [-3.888, -0.013, 5.875], [-1.943, 1.405, 5.9], [-13.807, 1.395, 5.79], [-9.828, 1.322, 5.939], [-5.876, 1.332, 5.853], [-13.311, 3.655, 7.032], [-3.779, 4.04, 7.745], [-5.772, 2.718, 7.782], [-7.691, 4.139, 7.936], [-1.753, 2.698, 7.958], [-15.553, 4.458, 8.07], [-14.773, 1.881, 8.114], [-9.501, 2.556, 8.02], [-12.415, 0.626, 8.611], [-11.74, 2.996, 8.716], [-5.65, 1.327, 9.717], [-3.788, 5.383, 9.667], [-1.828, 1.179, 9.901], [-7.247, 5.151, 10.125], [-9.226, 1.279, 10.086], [-12.279, 4.6, 10.378], [-14.775, 0.444, 10.349], [-9.619, 4.108, 11.053], [-14.681, 3.383, 11.207], [-4.396, 4.543, 11.75], [-5.71, 1.888, 12.128], [-2.721, 1.915, 12.153], [-10.89, 1.72, 12.169], [-8.125, 1.923, 12.306], [-13.269, 1.694, 12.384], [-0.346, 1.688, 12.443], [-6.916, 4.578, 12.918], [-1.462, 4.527, 12.904], [-12.151, 4.528, 13.071], [-9.473, 0.35, 13.88], [-4.228, 0.458, 13.809], [-14.651, 3.142, 14.014], [-9.517, 3.195, 13.911], [-4.197, 3.184, 13.856], [-14.642, 0.34, 13.965], [-6.857, 1.815, 14.863], [-1.615, 1.739, 14.866], [-12.079, 1.757, 14.98], [-2.933, 4.566, 15.747], [-5.534, 4.582, 15.764], [-8.138, 4.578, 15.827], [-10.753, 4.557, 15.867], [-0.331, 4.522, 15.844], [-13.376, 4.526, 15.91], [-14.698, 1.751, 16.799], [-9.44, 1.793, 16.764], [-4.242, 1.798, 16.671], [-12.07, 0.395, 17.754], [-6.83, 0.426, 17.696], [-1.65, 0.374, 17.664], [-12.066, 3.155, 17.754], [-6.84, 3.178, 17.677], [-1.629, 3.139, 17.697], [-14.706, 4.539, 18.679], [-9.433, 4.564, 18.679], [-4.232, 4.557, 18.613], [-10.757, 1.789, 19.612], [-5.524, 1.789, 19.584], [-0.355, 1.753, 19.573], [-13.394, 1.77, 19.632], [-8.124, 1.785, 19.602], [-2.936, 1.781, 19.586], [-12.077, 4.572, 20.584], [-6.814, 4.556, 20.554], [-1.621, 4.551, 20.558]]}}], "notes_on_the_results": {"notes": ["the chemical potentials given are in the middle of the range that the two crystals allow; the search could add or remove atoms at those, as if from a reservoir, and the interface energy includes what that gained; had the two crystals been their only source, with pure elements left over, the same cells would give about 0.2 J/m², or less if those elements reacted in turn", "in all of its cells the two crystals have mixed, so the interface isn't abrupt: the barrier there is that of the mixed layer found, and not of the contact's own crystal and face, and the interface energy includes the heat of that reaction, as far as this thin cell and short search let it go"]}, "run_times": ["structure search with the learned potential PET-MAD, 3 runs (91 to 163 atoms): 384 to 762 s each on 16 vCPUs (AMD EPYC, Intel Xeon).", "r²SCAN relaxation in our DFT code, 3 runs (91 to 163 atoms): 75 to 334 s each on 16 vCPUs (AMD EPYC).", "r²SCAN single point in our DFT code (162 atoms): 569 s on 16 vCPUs (AMD EPYC).", "r²SCAN single point in our DFT code, 2 runs (91 to 163 atoms): 84 to 229 s each on 16 vCPUs (AMD EPYC)."]}